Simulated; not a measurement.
{"material": "amorphous Si₇₉Al₂₁ oxynitride with 32% N", "nominal_atomic_percent": {"Al": 7.97, "N": 19.85, "O": 42.18, "Si": 30.0}, "how_its_cells_were_made": "The learned potential PET-MAD-S 1.6 cooled 6 melts of about 100 atoms (starting temperature 4000 to 4300 K) at 87 to 95 K/ps, with its pressure corrected to DFT's, to 45% of their starting temperature, and then to 300 K in a few ps. VASP, in r²SCAN+rVV10 without spin, then relaxed each glass's atoms and volume at 0 K. Springs kept the hot anions from pairing. So fast a quench leaves more disorder than a real glass has, and the composition may really crystallise or unmix.", "cells": 6, "density": {"method": "The volume that VASP's r²SCAN+rVV10 gave after the learned potential's quench.", "known_error": "It was 4% from the measured density (root mean square) in 45 oxide glasses and dense films.", "g_per_cm3": 2.7}, "thermal_conductivity": {"method": "Calculated by the harmonic theory of Allen and Feldman, in r²SCAN+rVV10 without spin, by our plane-wave PAW DFT code. That relaxed each cell's atoms again at its volume, to 0.003 eV/Å, and found its force constants by perturbation theory, at 500 eV and Γ. They were interpolated to 4×4×4 wavevectors, with the long-ranged forces of the Born charges. A mode's diffusivity sums its couplings to the others by the heat flux, and we gave that sum's delta function a Gaussian's standard deviation of 1.6 meV, which is four spacings of the lower half of the modes. The modes have Bose–Einstein statistics, and the structure is frozen at every temperature. Anharmonicity, the long free paths of sound waves, any electrons' heat and a film's interfaces are left out.", "known_error": "It usually reads low, and it failed its check on films. For about 55 bulk oxide glasses at room temperature, it gave a median 0.8 of the measured value, and 0.65 to 1.1 for eight in ten. About a quarter of those were measured as diffusivities, which we multiplied by our own heat capacities. For 19 oxide and nitride films the median was 0.8 too, but that range was 0.5 to 1.6, and it predicted the changes between one laboratory's films no better than assuming none. In–Zn and In–Ga–Zn oxides read 0.45 to 0.75, and no oxide of Hf or Zr could be checked. Other temperatures are nearly unchecked, and the cold values can be much lower still, as Si₃N₄'s was at 100 K.", "numerical_tests": "In tests on three to fourteen oxide cells each, other k-points, a higher cutoff or HSE06 moved the value at 300 K by under 2%. Twice the atoms moved Al₂O₃'s by 2%, and SiO₂'s by −1 ± 8%. VASP's force constants, with our own sum, agreed within 3% in two cells.", "cautions": ["Some of these results are doubtful; see the notes after them."], "at_300_k_w_per_m_k": 1.09, "its_standard_error_over_the_cells": 0.03, "by_cell_at_300_k_w_per_m_k": {"1": 1.05, "2": 1.17, "3": 1.07, "4": 1.13, "5": 0.984, "6": 1.1}, "thermal_diffusivity_at_300_k_mm2_per_s": 0.552, "by_temperature_w_per_m_k": {"100 K": 0.454, "150 K": 0.689, "200 K": 0.862, "250 K": 0.99, "300 K": 1.09, "400 K": 1.22, "500 K": 1.3, "600 K": 1.35}, "notes_on_the_results": {"cautions": ["In cell 2, halving or doubling the Gaussian changes the value at 100 K by 10%."]}}, "minimum_thermal_conductivity": {"method": "Cahill and Pohl's formula, for comparison, with the speeds of sound from Voigt's averages of VASP's r²SCAN+rVV10 elastic constants. For those a learned potential proposed how the ions follow a strain.", "known_error": "For about 75 oxides and nitrides, the value at 300 K was a median 1.0 times the measured one, and 0.7 to 1.6 for eight in ten. Such cells' Young's moduli average about a fifth under the measured ones, so the speeds are probably a tenth low.", "longitudinal_and_transverse_speeds_km_per_s": [7.66, 4.36], "at_300_k_w_per_m_k": 1.3, "at_high_temperature_w_per_m_k": 1.7}, "thermodynamics": {"method": "Our harmonic sums over the same r²SCAN+rVV10 modes of our DFT code, at constant volume.", "known_error": "They weren't checked against measurements. They leave out anharmonicity, expansion, the glass transition and the configurational entropy.", "heat_capacity_j_per_g_k": {"100 K": 0.219, "150 K": 0.376, "200 K": 0.513, "250 K": 0.63, "300 K": 0.728, "400 K": 0.876, "500 K": 0.974, "600 K": 1.04}, "vibrational_entropy_at_300_k_j_per_k_and_mole_of_atoms": 12.4, "zero_point_energy_mev_per_atom": 104.0}, "vibrations": {"method": "Our sums over the same harmonic r²SCAN+rVV10 modes and Allen–Feldman diffusivities of our DFT code, with the cells pooled. A participation ratio is 1 where all atoms share a mode's energy equally.", "known_error": "They weren't checked against measurements. In four cells of various glasses, VASP's wavenumbers agreed within about 5 cm⁻¹ (root mean square). So small a cell describes the lowest band poorly, and overstates a localised mode's participation ratio.", "columns": ["per cent of the modes", "their mean diffusivity in mm²/s", "per cent of the conductivity at 300 K", "their mean participation ratio at Γ", "per cent of the infrared intensity at Γ, by the Born charges of every cell"], "by_wavenumber_per_cm": {"0 to 100": [2.9, 1.194, 10.5, 0.38, 0.1], "100 to 200": [10.2, 0.794, 23.8, 0.48, 0.7], "200 to 300": [12.8, 0.654, 22.9, 0.46, 2.0], "300 to 400": [13.6, 0.547, 18.3, 0.48, 4.9], "400 to 500": [11.3, 0.426, 10.3, 0.47, 7.6], "500 to 600": [7.8, 0.362, 5.1, 0.39, 5.6], "600 to 700": [7.1, 0.348, 3.6, 0.34, 6.3], "700 to 800": [8.1, 0.229, 2.2, 0.29, 10.1], "800 to 900": [6.9, 0.179, 1.1, 0.19, 16.0], "900 to 1000": [6.1, 0.188, 0.8, 0.15, 18.1], "1000 to 1100": [7.0, 0.23, 0.8, 0.19, 17.8], "1100 to 1200": [4.9, 0.277, 0.5, 0.13, 8.6], "1200 to 1300": [1.1, 0.121, 0.0, 0.05, 1.4], "1300 to 1400": [0.2, 0.092, 0.0, 0.02, 0.8]}}, "dielectric_response": {"method": "Perturbation theory in r²SCAN+rVV10 by our DFT code, on a shifted 2×2×2 mesh, with the ions' part from the harmonic modes at Γ. One soft mode can dominate that part in a cell, so these are medians over every cell.", "known_error": "These weren't themselves checked against measurements. In 356 oxide cells both constants were a median 2% above those of a method in VASP, whose static constant erred by about 25% against measured oxides. That one was 1.6 to 1.8 times too high for five of nine films with much La or Zr, and only 0.4 to 0.6 of the four highest measured constants, those of Nb₂O₅, SrTa₂O₆, LaLuO₃ and a bismuth borate.", "electronic_dielectric_constant": 2.89, "static_dielectric_constant": 6.38, "mean_born_charges_e": {"Al": 2.74, "N": -2.13, "O": -1.79, "Si": 3.2}}, "run_times": ["r²SCAN+rVV10 relaxation, perturbation theory with a field and Allen–Feldman sums in our DFT code, 6 runs (100 to 103 atoms): 376 to 430 s each on 16 vCPUs (AMD EPYC)."]}